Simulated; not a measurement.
{"material": "amorphous SiO₂/largely crystalline HfO₂ with an oxide layer of 50% Ge and 50% Nb", "family": "dipole layers between amorphous silica and largely crystalline hafnia", "design": {"dopant": "Nb", "codopant": "Ge", "share": 50}, "added_cations_1e14_per_cm2": {"Ge": 3.63, "Nb": 3.63}, "method": "Learned potentials made this structure. NEP89 quenched the two films, and PET-MAD relaxed them, and then, with every mass set to 25 u, melted the middle of the stack at 5000 K, held it at 3200 K for 4.5 ps, cooled it to 1400 K in 9 ps and then to 100 K, and relaxed it. r²SCAN at 500 eV (PAW, Γ point, dipole correction) then relaxed it for up to 12 steps, towards 0.12 eV/Å. Atoms tagged 0 stayed where the potentials put them, and those tagged 2 moved as one body. The undoped stacks' and crystalline oxides' values were calculated beforehand in the DFT code, with the same PAW files. A threshold shift is the vacuum step of a blank, which is the same stack with a layer of HfO₂, less this stack's.", "check_against_measurements": "This method missed its check: for six elements, differences between mean shifts were 0.32 V off, where 0.25 was allowed and predicting no change gives 0.44. That supports a large change's direction, and not its size. The other quantities are unchecked. No measured shift was compared for Ge. No measured shift was compared for Nb.", "limits": "There is no silicon channel, gate metal or fixed charge, and the layer was put at the interface by hand. The potentials have no explicit long-range electrostatics. PET-MAD's energies favour large dipoles more than r²SCAN's do, so it probably exaggerates differences between layers. The slab's free faces can set its gap. The melt's height is fixed by an assumed volume for each oxide, which the added thickness mostly repeats.", "note": "This is one small glass. Its step scatters from glass to glass by 0.6 to 1.2 V, depending on the layer, so only the mean of many is a prediction. A state's shares are as the DFT code divides it among the atoms, and another division would give other shares.", "zero_of_the_shifts": "The blank only adds HfO₂ to HfO₂, which should shift nothing, yet its vacuum step lies 0.26 ± 0.05 V from that of the stack with no layer, for an unknown cause. So the zero of these shifts is unsure by about that much, and those from the blank were mostly more negative than the measured ones. This layer's mean shift is negative from the blank and positive from the stack with no layer, so the calculation doesn't show which way it moves a threshold.", "threshold_shift_of_all_cells_V": {"mean": -0.135, "standard_error": 0.064, "cells": 125, "mean_from_the_stack_with_no_layer": 0.124}, "r2SCAN": {"vacuum_step_hafnia_less_silica_eV": -1.897, "slab_gap_eV": 3.715, "highest_filled_state_shares": {"Si": 0.02, "O": 0.95, "Hf": 0.0, "Ge": 0.01, "Nb": 0.02}, "lowest_empty_state_shares": {"Si": 0.01, "O": 0.34, "Hf": 0.03, "Ge": 0.02, "Nb": 0.6}, "threshold_shift_V": 0.281, "largest_force_left_eV_per_angstrom": 0.085, "dopants": {"Ge": {"effective_coordination_number": 3.94, "oxygen_bond_angstrom": 1.761, "share_of_its_oxygens_on_Si": 0.33, "share_of_its_oxygens_on_Hf": 0.27}, "Nb": {"effective_coordination_number": 4.31, "oxygen_bond_angstrom": 1.9, "share_of_its_oxygens_on_Si": 0.19, "share_of_its_oxygens_on_Hf": 0.38}}, "Si_O_Si_bridges": 44, "oxygens_on_one_Si": 8, "O_O_bonds": 0}, "structure_from_the_learned_potentials": {"cell_angstrom": [10.5, 10.5, 29.0], "elements": "Si O Si O O O O O O Si O O O O Si Si O Si O Si O O O O Si O Si Si O O Si O O Si Si Si O O O Si O Si O O O Si Si Si Si O O O O O O O O O O O Si Si O O Si O O Si O O O O Hf O O O O O O O O O O O Hf Hf Hf O Hf O O O O O Hf Hf O O Hf O Hf O O O Hf O O O O Hf Hf O O Hf O O O O Hf Hf O O Hf Hf O O Hf O O Hf O O O Hf Hf O O O Hf O Hf O Hf O Ge O Ge Nb O Nb O O O O O Nb O O O O O Ge O O O O O O Nb Ge", "tags": "11101010110010101110000110000110000010011010110111100110111000100001110011112122211211121222111221212222121122212221211121121112211112211221222211111111111111111111111111", "positions_angstrom": [[5.478, 9.604, 11.137], [10.22, 0.869, 10.022], [2.601, 9.195, 11.251], [9.895, 1.526, 5.963], [7.44, 2.922, 14.129], [2.95, 8.216, 5.24], [9.434, 6.033, 18.205], [3.954, 6.67, 8.665], [8.429, 1.236, 12.079], [9.028, 0.243, 10.928], [7.539, 0.433, 5.194], [5.524, 9.154, 5.165], [1.652, 7.867, 11.5], [8.316, 4.594, 7.606], [8.119, 8.466, 12.372], [4.426, 3.384, 8.488], [3.298, 2.335, 12.546], [7.254, 4.214, 8.824], [1.73, 2.306, 10.414], [0.412, 2.685, 6.505], [1.203, 8.597, 7.152], [1.874, 0.763, 8.13], [1.94, 2.366, 6.089], [7.73, 5.4, 9.823], [8.626, 5.682, 11.13], [10.326, 4.081, 5.94], [7.068, 9.426, 5.636], [8.041, 10.284, 8.235], [0.317, 2.795, 8.134], [5.458, 8.673, 9.789], [8.229, 4.25, 13.628], [9.375, 7.399, 7.186], [2.1, 6.208, 6.735], [9.219, 7.242, 5.568], [4.06, 9.236, 5.895], [2.875, 1.327, 6.94], [5.806, 0.674, 18.279], [3.12, 4.274, 8.16], [8.546, 5.795, 5.243], [5.819, 2.31, 10.739], [6.691, 9.165, 12.085], [1.636, 7.568, 5.962], [7.993, 6.999, 11.779], [5.764, 4.244, 8.135], [7.094, 2.874, 9.832], [1.914, 1.737, 11.95], [8.265, 1.59, 6.071], [4.156, 8.278, 8.9], [0.774, 7.027, 10.388], [4.511, 2.95, 10.025], [7.872, 10.302, 9.828], [0.289, 7.352, 5.036], [3.415, 0.221, 5.896], [10.209, 6.005, 11.027], [2.902, 9.016, 9.647], [9.588, 9.929, 7.899], [8.512, 4.362, 12.052], [5.57, 0.699, 10.8], [9.328, 9.346, 11.718], [7.849, 1.303, 7.65], [10.303, 8.498, 7.949], [2.657, 5.803, 8.209], [1.587, 6.074, 9.374], [7.112, 9.356, 7.268], [8.732, 4.411, 6.062], [4.313, 8.902, 7.446], [8.168, 8.371, 5.034], [0.902, 1.655, 9.173], [0.786, 2.182, 13.01], [10.472, 8.112, 9.491], [4.19, 2.051, 7.586], [7.878, 3.098, 5.569], [4.296, 9.718, 18.636], [1.905, 1.504, 15.512], [0.625, 5.923, 20.268], [7.756, 9.63, 16.562], [0.726, 4.217, 23.965], [4.133, 3.142, 20.099], [4.228, 4.218, 23.965], [0.727, 9.467, 23.966], [9.479, 1.808, 21.956], [0.943, 8.395, 19.725], [3.432, 2.774, 17.695], [7.727, 9.466, 23.965], [7.699, 9.873, 18.506], [4.377, 4.604, 18.631], [5.979, 7.364, 19.906], [4.229, 9.466, 23.965], [2.491, 7.036, 19.805], [5.978, 9.784, 22.146], [5.976, 1.81, 21.956], [9.479, 9.783, 22.145], [4.15, 8.388, 20.148], [0.77, 0.638, 20.275], [0.484, 4.662, 18.258], [2.477, 8.316, 23.536], [4.224, 7.026, 23.903], [2.462, 5.295, 18.678], [9.478, 3.066, 23.538], [0.364, 3.348, 16.696], [4.228, 5.651, 22.435], [7.73, 4.217, 23.966], [7.73, 7.025, 23.906], [4.229, 1.776, 23.912], [9.516, 7.326, 19.818], [2.477, 4.535, 22.147], [9.409, 8.718, 18.354], [9.502, 1.428, 14.84], [9.479, 4.53, 22.143], [5.978, 3.066, 23.539], [9.479, 8.315, 23.537], [7.72, 0.955, 20.191], [0.728, 7.024, 23.909], [4.229, 0.404, 22.44], [2.472, 7.062, 21.952], [4.278, 5.87, 20.327], [0.729, 1.776, 23.911], [2.509, 0.446, 18.299], [7.665, 4.962, 18.403], [0.563, 9.88, 18.366], [2.48, 1.814, 21.957], [1.077, 9.323, 16.504], [9.654, 1.948, 19.828], [2.478, 3.068, 23.54], [9.513, 0.716, 18.287], [7.729, 8.506, 20.127], [2.539, 1.908, 19.774], [5.979, 4.534, 22.147], [5.979, 7.059, 21.954], [5.839, 1.909, 19.842], [6.804, 0.187, 14.295], [0.948, 3.088, 19.543], [4.221, 0.578, 20.293], [7.729, 0.401, 22.438], [0.727, 5.653, 22.436], [9.062, 3.593, 18.904], [1.242, 5.85, 16.61], [7.728, 1.775, 23.908], [0.729, 0.403, 22.439], [7.741, 5.927, 20.253], [7.73, 5.65, 22.436], [9.481, 7.059, 21.954], [5.978, 8.316, 23.535], [2.479, 9.787, 22.148], [7.171, 9.111, 15.069], [7.077, 5.03, 16.428], [8.065, 1.31, 13.825], [5.94, 5.802, 15.25], [4.228, 5.278, 16.501], [3.468, 1.469, 16.324], [2.866, 7.477, 15.005], [3.075, 8.065, 17.919], [4.622, 4.812, 14.007], [6.263, 3.494, 18.728], [1.943, 4.182, 14.542], [0.34, 2.813, 14.87], [8.352, 8.421, 13.976], [5.876, 6.026, 18.424], [4.089, 9.227, 11.933], [5.836, 2.915, 12.25], [1.927, 0.09, 11.738], [4.561, 3.118, 13.441], [6.027, 7.698, 15.253], [5.987, 8.684, 18.343], [7.242, 5.507, 13.943], [3.898, 9.991, 16.343], [4.576, 2.22, 14.997], [9.649, 4.232, 14.399], [2.603, 5.596, 15.493], [2.645, 8.657, 16.286]]}, "structure_after_r2SCAN": {"cell_angstrom": [10.5, 10.5, 29.0], "elements": "Si O Si O O O O O O Si O O O O Si Si O Si O Si O O O O Si O Si Si O O Si O O Si Si Si O O O Si O Si O O O Si Si Si Si O O O O O O O O O O O Si Si O O Si O O Si O O O O Hf O O O O O O O O O O O Hf Hf Hf O Hf O O O O O Hf Hf O O Hf O Hf O O O Hf O O O O Hf Hf O O Hf O O O O Hf Hf O O Hf Hf O O Hf O O Hf O O O Hf Hf O O O Hf O Hf O Hf O Ge O Ge Nb O Nb O O O O O Nb O O O O O Ge O O O O O O Nb Ge", "tags": "11101010110010101110000110000110000010011010110111100110111000100001110011112122211211121222111221212222121122212221211121121112211112211221222211111111111111111111111111", "positions_angstrom": [[5.507, 9.567, 11.143], [10.243, 0.846, 10.022], [2.635, 9.138, 11.238], [9.895, 1.526, 5.963], [7.506, 2.782, 14.094], [2.95, 8.216, 5.24], [9.599, 5.773, 18.139], [3.954, 6.67, 8.665], [8.473, 1.136, 12.094], [9.059, 0.184, 10.911], [7.539, 0.433, 5.194], [5.524, 9.154, 5.165], [1.684, 7.816, 11.494], [8.316, 4.594, 7.606], [8.148, 8.391, 12.334], [4.426, 3.384, 8.488], [3.379, 2.196, 12.517], [7.256, 4.188, 8.812], [1.765, 2.277, 10.398], [0.412, 2.685, 6.505], [1.203, 8.597, 7.152], [1.874, 0.763, 8.13], [1.94, 2.366, 6.089], [7.729, 5.344, 9.84], [8.646, 5.614, 11.13], [10.326, 4.081, 5.94], [7.068, 9.426, 5.636], [8.041, 10.284, 8.235], [0.317, 2.795, 8.134], [5.485, 8.666, 9.778], [8.311, 4.101, 13.594], [9.375, 7.399, 7.186], [2.1, 6.208, 6.735], [9.219, 7.242, 5.568], [4.06, 9.236, 5.895], [2.875, 1.327, 6.94], [5.933, 0.437, 18.209], [3.12, 4.274, 8.16], [8.546, 5.795, 5.243], [5.842, 2.28, 10.718], [6.719, 9.108, 12.087], [1.636, 7.568, 5.962], [7.978, 6.914, 11.781], [5.764, 4.244, 8.135], [7.105, 2.829, 9.796], [1.979, 1.665, 11.905], [8.265, 1.59, 6.071], [4.184, 8.267, 8.892], [0.781, 7.005, 10.381], [4.524, 2.915, 10.016], [7.877, 10.294, 9.825], [0.289, 7.352, 5.036], [3.415, 0.221, 5.896], [10.214, 5.994, 11.026], [2.928, 8.992, 9.639], [9.588, 9.929, 7.899], [8.607, 4.27, 12.026], [5.597, 0.669, 10.835], [9.349, 9.256, 11.647], [7.849, 1.303, 7.65], [10.303, 8.498, 7.949], [2.657, 5.803, 8.209], [1.588, 6.044, 9.374], [7.112, 9.356, 7.268], [8.732, 4.411, 6.062], [4.313, 8.902, 7.446], [8.168, 8.371, 5.034], [0.908, 1.649, 9.166], [0.846, 2.088, 12.963], [10.498, 8.1, 9.483], [4.19, 2.051, 7.586], [7.878, 3.098, 5.569], [4.457, 9.458, 18.568], [2.039, 1.307, 15.435], [0.781, 5.646, 20.214], [7.937, 9.437, 16.539], [0.892, 3.928, 23.902], [4.295, 2.862, 20.04], [4.393, 3.928, 23.902], [0.893, 9.177, 23.903], [9.645, 1.519, 21.893], [1.107, 8.108, 19.657], [3.57, 2.525, 17.645], [7.893, 9.176, 23.902], [7.878, 9.612, 18.486], [4.547, 4.338, 18.574], [6.142, 7.092, 19.848], [4.394, 9.176, 23.903], [2.664, 6.775, 19.744], [6.144, 9.494, 22.083], [6.142, 1.521, 21.893], [9.644, 9.493, 22.082], [4.304, 8.115, 20.077], [0.938, 0.357, 20.214], [0.663, 4.412, 18.21], [2.642, 8.026, 23.474], [4.39, 6.736, 23.84], [2.636, 5.025, 18.664], [9.644, 2.777, 23.475], [0.532, 3.136, 16.651], [4.394, 5.362, 22.372], [7.896, 3.927, 23.903], [7.896, 6.735, 23.843], [4.395, 1.487, 23.85], [9.68, 7.045, 19.758], [2.643, 4.246, 22.084], [9.57, 8.459, 18.313], [9.594, 1.274, 14.816], [9.644, 4.241, 22.08], [6.144, 2.776, 23.476], [9.644, 8.026, 23.474], [7.881, 0.675, 20.126], [0.894, 6.735, 23.847], [4.395, 0.114, 22.377], [2.638, 6.772, 21.889], [4.466, 5.596, 20.268], [0.894, 1.486, 23.849], [2.667, 0.182, 18.227], [7.836, 4.688, 18.335], [0.725, 9.61, 18.31], [2.645, 1.524, 21.895], [1.225, 9.068, 16.444], [9.829, 1.684, 19.766], [2.644, 2.778, 23.478], [9.7, 0.463, 18.232], [7.9, 8.221, 20.089], [2.704, 1.635, 19.709], [6.145, 4.244, 22.085], [6.144, 6.77, 21.891], [5.995, 1.639, 19.777], [6.879, 0.055, 14.352], [1.112, 2.809, 19.48], [4.379, 0.296, 20.235], [7.895, 0.112, 22.376], [0.893, 5.363, 22.373], [9.231, 3.326, 18.852], [1.472, 5.624, 16.593], [7.894, 1.485, 23.845], [0.895, 0.114, 22.376], [7.903, 5.637, 20.19], [7.896, 5.361, 22.374], [9.647, 6.769, 21.891], [6.144, 8.027, 23.473], [2.645, 9.498, 22.086], [7.285, 8.958, 15.064], [7.224, 4.782, 16.365], [8.135, 1.168, 13.838], [6.065, 5.633, 15.262], [4.378, 5.05, 16.485], [3.596, 1.238, 16.248], [3.037, 7.256, 14.928], [3.234, 7.818, 17.843], [4.69, 4.697, 14.015], [6.434, 3.242, 18.701], [2.057, 3.985, 14.478], [0.445, 2.648, 14.816], [8.452, 8.344, 13.924], [6.049, 5.776, 18.353], [4.118, 9.17, 11.929], [5.889, 2.916, 12.213], [1.954, 0.028, 11.698], [4.619, 3.01, 13.419], [6.169, 7.534, 15.276], [6.161, 8.444, 18.313], [7.326, 5.36, 13.917], [4.042, 9.756, 16.258], [4.682, 2.068, 14.943], [9.726, 4.055, 14.383], [2.782, 5.374, 15.415], [2.797, 8.421, 16.213]]}, "run_times": ["melt and quench of 2 cells with the learned potential PET-MAD, 64 runs (170 atoms): 2,487 to 5,472 s each on 4 vCPUs (AMD EPYC, Intel Xeon).", "r²SCAN relaxation, 128 runs (170 atoms): 121 to 1,749 s each on 16 vCPUs (AMD EPYC, Intel Xeon).", "HSE06 single point, 4 runs (170 atoms): 461 to 986 s each on 16 vCPUs (AMD EPYC, Intel Xeon)."]}